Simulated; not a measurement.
{"formula": "NaOCN", "space_group": "R3m", "property": "lattice thermal conductivity", "of": {"temperature_K": 300}, "method": {"name": "harmonic phonons by finite displacements in r²SCAN", "program": "Our DFT code for the forces and phonopy 4.13 for the interpolation, with our own scripts for the force constants and sums", "known_error": "In our tests of r²SCAN, 11 of 136 crystals with a measured structure had an imaginary mode, and in 7 crystals whose lowest mode was at 20i to 73i cm⁻¹, VASP's lay within 9 cm⁻¹ of it."}, "notes": ["Wavevectors q are in the reciprocal axes of the conventional cell.", "The remaining notes are on the crystal's structure and ground state.", "A real form can lie above another if it is made at high pressure or temperature. DFT can also misrank two forms, as r²SCAN puts rutile above anatase, and hcp Co above bcc.", "The gap in r²SCAN is typically 20 to 30% too narrow, by our tests."], "caution": "The crystal's structure or ground state is in some doubt; see the notes after the results.", "structure": {"cell": {"a": 3.581, "c": 15.058}, "sites": [["Na", "3a", 0, 0, 0], ["C", "3a", 0, 0, 0.4961], ["O", "3a", 0, 0, 0.577], ["N", "3a", 0, 0, 0.4176]], "relaxed_in": "r²SCAN", "starting_structure": "a calculated one from the Materials Project"}, "values": {"conductivity_W_per_m_K": null}, "ground_state": {"method": "r²SCAN", "program": "our DFT code", "energy_above_hull_meV_per_atom": 79, "magnetic_order": "none"}, "notes_on_the_results": {"notes": ["No conductivity was calculated, since the Boltzmann equation needs every phonon to be real.", "There are imaginary modes at 1 of the 8 wavevectors that were calculated. The lowest calculated mode is 24i cm⁻¹ at q = (0, 0, 3/2). It has 37% of its kinetic energy on Na, 36% on O and 28% on N, and moves the atoms mostly perpendicular to c. So the crystal would probably distort at 0 K, unless zero-point motion prevents it. Heat can make such a structure stable, which harmonic phonons can't show.", "The remaining notes are on the crystal's structure and ground state.", "The crystal lies 79 meV per atom above another structure of this formula, one from our own calculations in space group R-3c."]}, "run_times": {"this_property": ["Our DFT code, r²SCAN single point, 57 runs: from 5 s (4 atoms, 256 k-points) to 18 s (16 atoms, 64 k-points) on 4 vCPUs (AMD EPYC), summing to 11 min.", "Our DFT code, r²SCAN DFPT permittivity and Born charges with their ground state (4 atoms, 196 k-points, further k-points of its own for the field's response): 5 s on 4 vCPUs (Intel Xeon 6975P-C).", "phonopy, phonon spectrum and thermal properties from given force constants (4 atoms): 2 s on 4 vCPUs (Intel Xeon).", "phonopy, phonon density of states from given force constants (4 atoms): 2 s on 4 vCPUs (Intel Xeon).", "Together these used 45 vCPU-minutes."]}}